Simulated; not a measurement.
{"material": "amorphous SiO₂/largely crystalline HfO₂ with an oxide layer of 75% V and 25% Mg", "family": "dipole layers between amorphous silica and largely crystalline hafnia", "design": {"dopant": "Mg", "codopant": "V", "share": 75}, "added_cations_1e14_per_cm2": {"Mg": 1.81, "V": 5.44}, "method": "Learned potentials made this structure. NEP89 quenched the two films, and PET-MAD relaxed them, and then, with every mass set to 25 u, melted the middle of the stack at 5000 K, held it at 3200 K for 4.5 ps, cooled it to 1400 K in 9 ps and then to 100 K, and relaxed it. r²SCAN at 500 eV (PAW, Γ point, dipole correction) then relaxed it for up to 12 steps, towards 0.12 eV/Å. Atoms tagged 0 stayed where the potentials put them, and those tagged 2 moved as one body. The undoped stacks' and crystalline oxides' values were calculated beforehand in the DFT code, with the same PAW files. A threshold shift is the vacuum step of a blank, which is the same stack with a layer of HfO₂, less this stack's.", "check_against_measurements": "This method missed its check: for six elements, differences between mean shifts were 0.32 V off, where 0.25 was allowed and predicting no change gives 0.44. That supports a large change's direction, and not its size. The other quantities are unchecked. No measured shift was compared for V.", "limits": "There is no silicon channel, gate metal or fixed charge, and the layer was put at the interface by hand. The potentials have no explicit long-range electrostatics. PET-MAD's energies favour large dipoles more than r²SCAN's do, so it probably exaggerates differences between layers. The slab's free faces can set its gap. The melt's height is fixed by an assumed volume for each oxide, which the added thickness mostly repeats.", "note": "This is one small glass. Its step scatters from glass to glass by 0.6 to 1.2 V, depending on the layer, so only the mean of many is a prediction. A state's shares are as the DFT code divides it among the atoms, and another division would give other shares.", "zero_of_the_shifts": "The blank only adds HfO₂ to HfO₂, which should shift nothing, yet its vacuum step lies 0.26 ± 0.05 V from that of the stack with no layer, for an unknown cause. So the zero of these shifts is unsure by about that much, and those from the blank were mostly more negative than the measured ones. This layer's mean shift is negative from the blank and positive from the stack with no layer, so the calculation doesn't show which way it moves a threshold.", "threshold_shift_of_all_cells_V": {"mean": -0.154, "standard_error": 0.07, "cells": 122, "mean_from_the_stack_with_no_layer": 0.121}, "r2SCAN": {"vacuum_step_hafnia_less_silica_eV": -1.419, "slab_gap_eV": 2.023, "highest_filled_state_shares": {"Si": 0.04, "O": 0.94, "Hf": 0.0, "V": 0.0, "Mg": 0.01}, "lowest_empty_state_shares": {"Si": 0.01, "O": 0.24, "Hf": 0.03, "V": 0.73, "Mg": 0.0}, "threshold_shift_V": -0.556, "largest_force_left_eV_per_angstrom": 0.047, "dopants": {"Mg": {"effective_coordination_number": 3.83, "oxygen_bond_angstrom": 2.065, "share_of_its_oxygens_on_Si": 0.5, "share_of_its_oxygens_on_Hf": 0.25}, "V": {"effective_coordination_number": 3.94, "oxygen_bond_angstrom": 1.72, "share_of_its_oxygens_on_Si": 0.28, "share_of_its_oxygens_on_Hf": 0.52}}, "Si_O_Si_bridges": 42, "oxygens_on_one_Si": 12, "O_O_bonds": 0}, "structure_from_the_learned_potentials": {"cell_angstrom": [10.5, 10.5, 30.0], "elements": "Si Si O O O Si O Si Si O O Si O O Si O O O O O O Si O O Si Si Si Si O O O Si O O O O Si O Si O O O O O Si O O O Si O O Si O Si O O Si O O O Si O Si O O O O O Si O Si O O O O Hf O Hf O Hf O O Hf O Hf Hf O O Hf O O O Hf O Hf O Hf O O O Hf O Hf O Hf Hf O Hf O O O O O O O O O O O O Hf O O O O Hf Hf O O Hf O O O Hf Hf Hf O Hf O O Hf O O O O O O O O V Mg O V O V O O V O O O O Mg O V O V O O", "tags": "0110110001000111101101101011110110011101111111001001001110100000110001002121111122221222211212122111112211122121112121212212121212222122211122111111111111111111111111111", "positions_angstrom": [[5.265, 9.789, 6.49], [7.523, 5.772, 9.505], [7.3, 4.509, 18.97], [4.364, 3.748, 6.895], [8.53, 5.211, 10.631], [0.753, 5.449, 13.209], [2.082, 4.79, 7.545], [4.171, 7.804, 8.503], [0.012, 1.104, 7.217], [3.316, 3.952, 12.801], [4.382, 6.175, 8.223], [0.307, 8.926, 6.225], [2.952, 1.602, 7.7], [9.112, 9.428, 16.324], [10.022, 9.257, 11.198], [6.952, 4.734, 15.217], [4.718, 5.796, 14.298], [5.263, 8.869, 7.867], [9.879, 2.946, 11.141], [9.511, 0.303, 10.944], [6.665, 4.502, 9.015], [2.705, 9.413, 10.687], [1.802, 2.924, 9.444], [0.81, 10.486, 6.328], [8.791, 1.745, 11.052], [8.231, 9.89, 6.462], [2.223, 2.967, 13.575], [5.872, 6.811, 11.706], [1.107, 5.518, 16.453], [0.887, 3.934, 13.769], [0.596, 0.721, 8.715], [6.36, 5.931, 14.331], [2.193, 6.22, 13.339], [3.448, 6.298, 5.854], [4.139, 8.991, 5.564], [5.884, 8.382, 12.139], [3.647, 5.514, 13.076], [7.809, 2.117, 9.781], [2.056, 1.378, 9.033], [3.282, 9.506, 12.214], [9.296, 8.293, 10.084], [1.936, 1.578, 12.901], [6.473, 6.791, 10.214], [2.864, 2.878, 15.068], [9.967, 4.478, 10.613], [5.969, 3.2, 11.284], [1.498, 8.148, 5.434], [10.365, 4.466, 9.022], [6.272, 2.11, 12.466], [6.758, 9.815, 5.803], [2.825, 8.132, 7.645], [6.458, 3.048, 9.734], [8.307, 6.558, 8.314], [2.994, 7.885, 6.037], [3.691, 8.302, 9.982], [2.865, 0.372, 9.994], [3.275, 2.251, 16.457], [8.932, 0.849, 6.854], [1.13, 9.121, 10.845], [9.318, 9.075, 5.536], [3.603, 5.219, 7.115], [0.397, 2.699, 7.106], [4.455, 2.186, 7.501], [5.073, 0.924, 6.664], [3.277, 0.628, 16.365], [0.378, 5.367, 11.622], [5.297, 2.321, 8.9], [10.45, 8.149, 7.644], [1.056, 3.74, 8.215], [6.812, 5.993, 12.762], [9.045, 8.014, 8.473], [8.076, 9.159, 7.895], [2.129, 5.678, 24.506], [1.899, 8.865, 17.182], [9.124, 5.677, 24.503], [0.184, 0.519, 20.432], [6.917, 7.424, 14.876], [5.54, 8.553, 19.031], [5.963, 9.675, 16.913], [7.491, 0.316, 20.398], [9.118, 2.868, 24.562], [2.123, 0.427, 24.512], [0.375, 1.719, 24.14], [0.379, 0.465, 22.557], [8.9, 3.205, 18.444], [9.131, 9.556, 23.043], [9.129, 0.428, 24.514], [0.375, 3.192, 22.754], [3.876, 6.967, 24.138], [0.234, 9.72, 18.938], [3.788, 7.403, 18.925], [5.626, 8.117, 24.566], [9.379, 8.318, 18.266], [5.622, 0.427, 24.499], [4.052, 0.616, 20.453], [7.384, 0.46, 22.556], [2.127, 4.305, 23.035], [9.17, 4.662, 20.939], [0.568, 7.21, 18.791], [2.138, 4.569, 20.833], [7.413, 5.773, 20.471], [7.557, 9.351, 18.991], [9.122, 4.302, 23.037], [7.362, 5.714, 22.556], [2.112, 8.516, 19.253], [3.858, 5.945, 20.374], [5.961, 1.644, 20.088], [5.619, 4.307, 23.039], [2.129, 2.869, 24.563], [9.155, 9.803, 21.036], [2.126, 8.119, 24.564], [1.326, 2.131, 20.054], [5.654, 9.748, 20.885], [5.796, 7.039, 20.369], [7.381, 8.438, 22.753], [3.696, 2.369, 19.663], [5.622, 5.675, 24.517], [8.978, 1.7, 19.988], [3.864, 0.458, 22.551], [0.006, 0.815, 14.94], [5.627, 9.549, 23.035], [5.619, 2.867, 24.563], [2.122, 9.992, 20.828], [3.877, 8.434, 22.746], [2.082, 7.08, 20.751], [3.871, 1.718, 24.132], [5.483, 3.318, 19.015], [3.873, 3.182, 22.738], [5.539, 4.489, 20.852], [7.376, 6.967, 24.14], [0.379, 8.438, 22.744], [0.381, 5.715, 22.551], [7.369, 3.187, 22.744], [0.352, 5.856, 20.333], [0.379, 6.971, 24.134], [2.128, 9.555, 23.037], [3.881, 5.711, 22.554], [6.57, 2.849, 15.745], [4.782, 2.781, 16.885], [1.989, 9.318, 14.624], [7.372, 1.721, 24.134], [9.131, 8.117, 24.566], [6.136, 7.254, 17.49], [7.111, 2.517, 17.732], [9.283, 4.177, 16.7], [7.869, 1.78, 12.391], [8.842, 6.994, 19.781], [3.749, 4.61, 18.868], [4.378, 6.186, 11.778], [4.96, 9.754, 12.692], [9.177, 8.07, 14.608], [5.796, 2.495, 13.931], [9.32, 0.684, 16.063], [2.216, 2.792, 17.588], [2.064, 3.426, 19.217], [10.104, 6.165, 14.171], [9.345, 6.986, 16.642], [2.881, 9.432, 15.982], [9.733, 1.576, 17.466], [7.911, 1.417, 15.389], [5.529, 0.719, 11.971], [3.924, 9.874, 18.938], [0.976, 0.01, 13.441], [4.099, 8.087, 15.932], [10.1, 5.549, 16.006], [0.463, 4.299, 18.959], [5.81, 8.241, 16.155], [9.912, 9.014, 12.808], [5.102, 9.834, 14.284]]}, "structure_after_r2SCAN": {"cell_angstrom": [10.5, 10.5, 30.0], "elements": "Si Si O O O Si O Si Si O O Si O O Si O O O O O O Si O O Si Si Si Si O O O Si O O O O Si O Si O O O O O Si O O O Si O O Si O Si O O Si O O O Si O Si O O O O O Si O Si O O O O Hf O Hf O Hf O O Hf O Hf Hf O O Hf O O O Hf O Hf O Hf O O O Hf O Hf O Hf Hf O Hf O O O O O O O O O O O O Hf O O O O Hf Hf O O Hf O O O Hf Hf Hf O Hf O O Hf O O O O O O O O V Mg O V O V O O V O O O O Mg O V O V O O", "tags": "0110110001000111101101101011110110011101111111001001001110100000110001002121111122221222211212122111112211122121112121212212121212222122211122111111111111111111111111111", "positions_angstrom": [[5.265, 9.789, 6.49], [7.533, 5.769, 9.502], [7.421, 4.343, 18.86], [4.364, 3.748, 6.895], [8.545, 5.212, 10.624], [0.839, 5.374, 13.163], [2.082, 4.79, 7.545], [4.171, 7.804, 8.503], [0.012, 1.104, 7.217], [3.34, 3.84, 12.686], [4.382, 6.175, 8.223], [0.307, 8.926, 6.225], [2.952, 1.602, 7.7], [9.279, 9.303, 16.218], [10.028, 9.24, 11.169], [7.104, 4.532, 15.071], [4.814, 5.563, 14.223], [5.263, 8.869, 7.867], [9.876, 2.934, 11.13], [9.523, 0.284, 10.922], [6.665, 4.502, 9.015], [2.704, 9.406, 10.657], [1.804, 2.923, 9.443], [0.81, 10.486, 6.328], [8.802, 1.726, 11.024], [8.231, 9.89, 6.462], [2.251, 2.858, 13.457], [5.892, 6.762, 11.691], [1.209, 5.435, 16.377], [0.946, 3.856, 13.716], [0.596, 0.721, 8.715], [6.451, 5.725, 14.229], [2.286, 6.119, 13.309], [3.448, 6.298, 5.854], [4.139, 8.991, 5.564], [5.849, 8.295, 12.239], [3.714, 5.379, 13.009], [7.822, 2.112, 9.752], [2.056, 1.378, 9.033], [3.254, 9.502, 12.194], [9.291, 8.276, 10.076], [1.914, 1.513, 12.724], [6.495, 6.814, 10.199], [2.919, 2.676, 14.926], [9.973, 4.464, 10.606], [5.98, 3.169, 11.271], [1.498, 8.148, 5.434], [10.365, 4.466, 9.022], [6.273, 2.029, 12.403], [6.758, 9.815, 5.803], [2.825, 8.132, 7.645], [6.468, 3.042, 9.72], [8.307, 6.558, 8.314], [2.994, 7.885, 6.037], [3.7, 8.29, 9.983], [2.874, 0.36, 9.971], [3.344, 2.079, 16.325], [8.932, 0.849, 6.854], [1.133, 9.103, 10.807], [9.318, 9.075, 5.536], [3.603, 5.219, 7.115], [0.397, 2.699, 7.106], [4.455, 2.186, 7.501], [5.073, 0.924, 6.664], [3.307, 0.455, 16.287], [0.429, 5.331, 11.588], [5.297, 2.321, 8.9], [10.45, 8.149, 7.644], [1.056, 3.74, 8.215], [6.866, 5.885, 12.664], [9.045, 8.014, 8.473], [8.076, 9.159, 7.895], [2.258, 5.5, 24.385], [2.056, 8.641, 17.08], [9.254, 5.499, 24.382], [0.32, 0.366, 20.313], [6.967, 7.209, 14.825], [5.645, 8.375, 18.918], [6.036, 9.366, 16.841], [7.622, 0.13, 20.28], [9.247, 2.69, 24.441], [2.252, 0.249, 24.391], [0.505, 1.541, 24.019], [0.508, 0.287, 22.436], [9.026, 3.069, 18.37], [9.26, 9.378, 22.922], [9.258, 0.25, 24.393], [0.504, 3.014, 22.633], [4.006, 6.789, 24.018], [0.38, 9.584, 18.807], [3.9, 7.227, 18.836], [5.755, 7.939, 24.445], [9.507, 8.179, 18.192], [5.751, 0.249, 24.378], [4.171, 0.44, 20.334], [7.513, 0.282, 22.435], [2.256, 4.127, 22.914], [9.289, 4.464, 20.809], [0.674, 7.056, 18.712], [2.269, 4.38, 20.723], [7.534, 5.605, 20.358], [7.673, 9.154, 18.872], [9.251, 4.124, 22.916], [7.492, 5.536, 22.435], [2.231, 8.337, 19.16], [3.984, 5.766, 20.264], [6.082, 1.459, 19.967], [5.748, 4.129, 22.918], [2.258, 2.691, 24.442], [9.286, 9.623, 20.906], [2.256, 7.941, 24.444], [1.447, 1.955, 19.922], [5.778, 9.568, 20.762], [5.917, 6.855, 20.259], [7.51, 8.26, 22.633], [3.817, 2.185, 19.528], [5.751, 5.497, 24.396], [9.094, 1.517, 19.862], [3.994, 0.28, 22.43], [0.06, 0.775, 14.801], [5.756, 9.371, 22.914], [5.748, 2.689, 24.442], [2.253, 9.817, 20.72], [4.007, 8.256, 22.625], [2.206, 6.894, 20.65], [4.0, 1.54, 24.011], [5.609, 3.124, 18.896], [4.003, 3.004, 22.617], [5.656, 4.301, 20.726], [7.505, 6.789, 24.02], [0.508, 8.26, 22.623], [0.51, 5.537, 22.43], [7.498, 3.009, 22.623], [0.467, 5.674, 20.221], [0.508, 6.793, 24.013], [2.257, 9.377, 22.916], [4.01, 5.533, 22.434], [6.644, 2.669, 15.645], [4.853, 2.59, 16.758], [1.96, 9.181, 14.558], [7.501, 1.543, 24.014], [9.261, 7.939, 24.445], [6.099, 6.93, 17.412], [7.206, 2.376, 17.619], [9.411, 4.054, 16.631], [7.874, 1.735, 12.355], [8.965, 6.82, 19.692], [3.838, 4.432, 18.748], [4.419, 6.093, 11.723], [4.934, 9.731, 12.661], [9.374, 7.997, 14.543], [5.774, 2.368, 13.869], [9.394, 0.557, 15.931], [2.307, 2.65, 17.456], [2.215, 3.271, 19.094], [10.205, 6.099, 14.126], [9.425, 6.857, 16.593], [2.957, 9.26, 15.846], [9.787, 1.447, 17.333], [7.928, 1.199, 15.278], [5.568, 0.633, 11.86], [4.05, 9.701, 18.827], [1.052, -0.071, 13.342], [4.161, 7.9, 15.678], [10.199, 5.433, 15.941], [0.587, 4.13, 18.854], [5.844, 7.926, 16.085], [9.947, 8.964, 12.769], [4.988, 9.948, 14.238]]}, "run_times": ["melt and quench of 2 cells with the learned potential PET-MAD, 64 runs (169 atoms): 4,422 to 5,879 s each on 4 vCPUs (AMD EPYC).", "r²SCAN relaxation, 128 runs (169 atoms): 109 to 1,428 s each on 16 vCPUs (AMD EPYC, Intel Xeon).", "HSE06 single point, 4 runs (169 atoms): 686 to 1,022 s each on 16 vCPUs (AMD EPYC)."]}